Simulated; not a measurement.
{"conductor": "Nb (bcc)", "boundary": "Σ9 (114)[1-10] symmetric tilt boundary", "disorientation_deg": 38.9, "series": ["The resistance of grain boundaries in Nb (bcc): symmetric tilt about [1-10]", "The resistance of grain boundaries in Nb (bcc): the misorientation of the (114) twin, on other planes through [1-10]", "The resistance of the Σ9 (114)[1-10] symmetric tilt boundary in cubic conductors"], "method": "Landauer transmission at zero bias between two semi-infinite perfect crystals, from plane-wave PAW DFT in our DFT code, in r²SCAN, PBEsol and LAK (the meta-GGA of Lebeda, Aschebrock and Kümmel), all on one structure. The junction's potential comes from a slab of 126 atoms, with about 15 Å or more of each crystal, k-points that span 38 Å or more, a Gaussian smearing of 0.1 eV and no search for lower electronic states. Each crystal's potential comes from a bulk run of its own. The plane waves fade out smoothly around 330 eV in r²SCAN, 300 eV in PBEsol and 570 eV in LAK. The conductance per area, G, is averaged over the electrons' energies at 300 K, with the atoms at rest, and is summed over 279 inequivalent k-points in r²SCAN, which the program refined. With G₁ and G₂ the perfect crystals' ballistic conductances, the specific resistance is 1/G − (1/G₁ + 1/G₂)/2, a formula that takes the arriving electrons' directions to be randomised. 1 fΩ m² is 10⁻¹⁵ Ω m². In r²SCAN, PBEsol and LAK we left out the program's second self-consistent run, at 300 K and on refined k-points.", "structure_found_by": "The clean boundary is flat, ordered and at 0 K. 1,932 trials on interatomic potentials, ranked by the learned potential PET-MAD, proposed its forms. r²SCAN relaxed the best in a periodic bicrystal, whose boundaries are about 13 Å apart, and this is the lowest that ended soundly, or the simplest that ties with it. It was then set between two perfect crystals at r²SCAN's lattice, which were held at the offset of that bicrystal's grains, and r²SCAN relaxed the 20 Å between them again, in a slab with about 7 Å or more of each.", "tests": "On 15 ordered grain boundaries in 11 conductors, 25 Å of each crystal in the slab changed the resistance by at most 0.5%. Relaxing a region about 10 Å thicker around each of those boundaries changed its resistance by at most 2%. As a second code, SIESTA with TBtrans repeated 200 of our smaller ordered boundaries in PBEsol, on the same structures and by the same formula. Of those, 95 had a guest, and 183 were drawn at random. It gave no result on 2 more. Our DFT code's whole resistance differed from SIESTA's by a median 1.3%, and by at most 20%.", "lab_check": "This method missed its lab check. As a share of what measured polycrystals show for each boundary crossed, which is itself uncertain by up to twofold, the median resistance of clean coincidence boundaries was about 90% in Al, 20% in Cu and 20% in Ni. Against less certain measurements it was about 50% in Au and 80% in Mo. Aluminium's coherent twin resisted 9 times as much as in its one measurement, in each of two programs. Earlier studies by this method missed too, as real boundaries in bulk metals resisted more than the calculated ones.", "doubts": ["Some of these results are doubtful; see the notes after them."], "results": {"r²SCAN": {"specific_resistance_fOhm_m2": 0.684, "conductance_per_fOhm_m2": 0.8298, "perfect_crystal's_ballistic_conductance_per_fOhm_m2": 1.92, "percent_of_channels_reflected": 56.7, "program's_estimate_of_the_k_sum's_error_in_the_conductance_percent": 0.7}, "PBEsol": {"specific_resistance_fOhm_m2": 0.662, "conductance_per_fOhm_m2": 0.8488, "perfect_crystal's_ballistic_conductance_per_fOhm_m2": 1.94, "percent_of_channels_reflected": 56.2, "program's_estimate_of_the_k_sum's_error_in_the_conductance_percent": 0.7}, "LAK": {"specific_resistance_fOhm_m2": 0.707, "conductance_per_fOhm_m2": 0.8088, "perfect_crystal's_ballistic_conductance_per_fOhm_m2": 1.89, "percent_of_channels_reflected": 57.2, "program's_estimate_of_the_k_sum's_error_in_the_conductance_percent": 0.7}}, "range_across_methods_as_percent_of_their_mean": 6.7, "resistivity_that_one_such_boundary_across_a_line_every_10_nm_would_add_uOhm_cm": {"r²SCAN": 6.84, "PBEsol": 6.62, "LAK": 7.07}, "copper_calculated_likewise": {"boundary": "Σ5 (210)[001] symmetric tilt boundary", "specific_resistance_fOhm_m2": {"r²SCAN": 0.142, "PBEsol": 0.14, "LAK": 0.146}, "this_boundary's_over_that": {"r²SCAN": 4.8, "PBEsol": 4.7, "LAK": 4.8}}, "the_boundary": {"about": "In r²SCAN, for the clean boundary in the periodic bicrystal. A bond joins atoms within 3.99 Å. An atom is disturbed if its neighbours lie, as a root mean square, over a tenth of the shortest bond from their places in either grain.", "lattice_constants_A": [3.303, 3.303, 3.303], "energy_J_m2": 1.199, "excess_volume_A3_per_A2": 0.09, "repeat's_area_A2": 46.3, "the_boundary's_plane_is": "no mirror or glide plane", "disturbed_atoms_per_nm2": 25.9, "net_bonds_missing_per_nm2": 0.0, "shortest_distances_A": {"bicrystal": {"Nb–Nb": 2.48}, "bulk": {"Nb–Nb": 2.86}}}, "its_electrons": {"method": "r²SCAN", "percent_reflected_at_0.15_eV_below_the_Fermi_level_at_it_and_0.15_eV_above": [58, 57, 57], "least_and_most_Bader_charge_e": {"between_the_crystals": {"Nb": [-0.19, 0.07]}, "in_the_lower_crystal": {"Nb": 0.0}}}, "structure": {"repeat_in_the_plane_A": [[4.6718, 0.0, 0.0], [0.0, 9.9103, 0.0]], "lower_crystal": {"fills_the_heights_below_A": 2.768, "vectors_A": [[-4.6718, 0.0, 0.0], [-2.3359, -4.9551, 0.0], [2.3359, 2.2023, 0.7786]], "atoms_A": [["Nb", 0.552, 7.433, 6.272]]}, "atoms_between_A": [["Nb", 0.55, 8.535, 3.176], ["Nb", 2.896, 3.582, 3.163], ["Nb", 2.886, 0.818, 3.933], ["Nb", 0.56, 5.79, 3.939], ["Nb", 0.566, 3.034, 4.699], ["Nb", 2.882, 7.981, 4.727], ["Nb", 2.905, 5.237, 5.492], ["Nb", 0.539, 0.255, 5.493], ["Nb", 0.555, 7.418, 6.308], ["Nb", 2.902, 2.464, 6.244], ["Nb", 0.569, 4.681, 7.046], ["Nb", 2.861, 9.597, 7.061], ["Nb", 0.531, 1.894, 7.784], ["Nb", 2.915, 6.864, 7.891], ["Nb", 2.876, 4.117, 8.573], ["Nb", 0.544, 9.042, 8.642], ["Nb", 2.831, 1.341, 9.312], ["Nb", 0.641, 6.338, 9.436], ["Nb", 0.4, 3.619, 10.099], ["Nb", 2.909, 8.566, 10.212], ["Nb", 0.556, 0.914, 10.911], ["Nb", 3.216, 5.837, 11.027], ["Nb", 2.403, 2.926, 11.607], ["Nb", 0.43, 8.113, 11.833], ["Nb", 3.329, 0.389, 12.517], ["Nb", 1.343, 5.345, 12.571], ["Nb", 4.242, 3.158, 13.255], ["Nb", 2.269, 7.881, 13.482], ["Nb", 1.456, 0.882, 14.061], ["Nb", 4.116, 5.869, 14.177], ["Nb", 1.763, 3.611, 14.876], ["Nb", 4.272, 8.574, 14.989], ["Nb", 4.031, 1.383, 15.653], ["Nb", 1.84, 6.297, 15.777], ["Nb", 4.128, 4.087, 16.447], ["Nb", 1.796, 9.072, 16.515], ["Nb", 1.756, 1.909, 17.198], ["Nb", 4.141, 6.85, 17.305], ["Nb", 1.811, 4.642, 18.027], ["Nb", 4.103, 9.636, 18.042], ["Nb", 4.117, 2.463, 18.78], ["Nb", 1.769, 7.419, 18.845], ["Nb", 1.767, 0.282, 19.596], ["Nb", 4.132, 5.21, 19.595], ["Nb", 4.106, 7.989, 20.39], ["Nb", 1.79, 3.026, 20.361], ["Nb", 1.786, 5.773, 21.155], ["Nb", 4.112, 0.835, 21.15], ["Nb", 4.122, 3.58, 21.912], ["Nb", 1.776, 8.537, 21.926]], "upper_crystal": {"fills_the_heights_above_A": 22.32, "vectors_A": [[4.6718, 0.0, 0.0], [2.3359, 4.9551, 0.0], [-2.3359, -2.2023, 0.7786]], "atoms_A": [["Nb", 4.12, 2.478, 18.816]]}}, "notes_on_the_results": {"doubts": ["Few or none of the search's random starts led straight to this form, so a lower one may well exist."]}, "run_times": ["r²SCAN relaxation between two leads, in our DFT code (86 atoms): 104 s on 32 vCPUs (AMD EPYC).", "r²SCAN transmission in our DFT code (126 atoms): 87 s on one H100.", "PBEsol transmission in our DFT code (126 atoms): 100 s on one H100.", "LAK transmission in our DFT code (126 atoms): 104 s on one H100."]}